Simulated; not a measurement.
{"formula": "PuReB2", "space_group": "Pnma", "property": "relaxed structure and formation energy", "method": {"name": "r²SCAN", "program": "dft", "known_error": "On compounds of Pa to Cm in our tests, with or without rVV10, it missed over 50 measured formation enthalpies by 0.07 to 0.08 eV per atom and 147 volumes by 2.2% on average."}, "notes": ["A learned potential took the relaxation's first steps, and DFT finished it. No distortion of lower symmetry was looked for, except any that an order of spins or orbitals brings, so the crystal may be unstable against one.", "The values with spin–orbit coupling rest on a further run, with no atom moved and the spins started along c. All the others leave it out. With Pa to Cm we haven't tested the coupling's effect on the formation energy, which can differ much between functionals.", "The hull is built from a list of measured and predicted phases of these elements, in the same method. Most of those were relaxed by a learned potential and then loosely by DFT, which in a few left the potential's cell as it was.", "In our tests the cohesive energies of 22 transition metals missed by 0.4 eV per atom on average, and a compound carries its elements' errors in proportion.", "In our tests the cohesive energies of Th to Cm missed by up to 1 eV per atom.", "The density takes Pu's mass number as 244.", "The states at the Fermi level are averaged over about 0.1 eV.", "Our list of phases has no other structure of this formula, so none was compared.", "A partly filled 5f shell has several states in r²SCAN, and a calculation can end in one that is up to 0.1 eV per atom above the lowest, with another gap and another ranking of the magnetic orders. In our tests, r²SCAN's volumes for metals with moments on plutonium ran from 6% too small to 10% too large.", "The moments on plutonium are the spins alone, without the orbital moment, which opposes the spin and is usually as large or larger. The real moments on plutonium, and their order, may be quite different, and in many such metals they vanish. With five 5f electrons plutonium's real moment is about 1 μB at most, and with six it is zero, so a larger spin here doesn't mean a larger real moment.", "Plutonium has no stable isotope, so this crystal is radioactive.", "DFT can miss strong correlation in the 5f bands of plutonium, so the real states at the Fermi level may be quite different.", "r²SCAN can give a metal moments that are too large, or that the real one lacks, and can choose the wrong order."], "caution": "Some of these results are doubtful; see the notes after them.", "values": {"formation_energy_eV_per_atom": -0.438, "energy_above_hull_meV_per_atom": 31, "cohesive_energy_eV_per_atom": 6.23, "band_gap_eV": 0.0, "states_at_fermi_level_per_eV_per_atom": 0.75, "unenhanced_sommerfeld_coefficient_mJ_per_K2_per_mol_of_atoms": 1.77, "density_g_per_cm3": 14.76, "volume_Å3_per_atom": 12.71, "magnetic_order": "antiferromagnetic", "kind_of_order_is_decided_in_this_method": true, "net_moment_μB_per_formula_unit": 0.0, "formation_energy_with_spin_orbit_eV_per_atom": -0.471, "band_gap_with_spin_orbit_eV": 0.0, "states_at_fermi_level_with_spin_orbit_per_eV_per_atom": 0.8, "dimensions_of_bonding": 3, "is_polar": false, "nearest_neighbours_Å": {"B–B": 1.81, "Re–B": 2.28, "Pu–B": 2.65}, "neighbours": {"Pu": "8 B at 2.65 to 2.93 Å, 6 Re at 2.95 to 3.25 Å and 4 Pu (2 at 3.18 and 2 at 3.35 Å)", "Re": "6 B (4 at 2.28 and 2 at 2.30 Å), 6 Pu at 2.95 to 3.25 Å and 2 Re at 3.05 Å", "B": "2 B at 1.81 and 1.82 Å (118° apart), 3 Re (2 at 2.28 and 1 at 2.30 Å) and 4 Pu at 2.65 to 2.93 Å"}, "lowest_mixture_of_other_formulas": [{"formula": "Pu8Re13B12", "space_group": "R-3m", "share_of_atoms": 0.5, "formation_energy_eV_per_atom": -0.38, "structure_is_by_analogy": true}, {"formula": "Pu2ReB6", "space_group": "Pbam", "share_of_atoms": 0.477, "formation_energy_eV_per_atom": -0.584, "structure_is_from": "the Materials Project"}, {"formula": "Pu", "space_group": "C2/m", "share_of_atoms": 0.023, "formation_energy_eV_per_atom": -0.025, "lies_below_the_elements_reference": true, "structure_is_from": "the Materials Project"}], "energy_above_that_mixture_meV_per_atom": 31}, "structure": {"cell": {"a": 5.897, "b": 5.326, "c": 6.475}, "sites": [["Pu", "4c", 0.0058, 0.25, 0.157], ["Re", "4c", 0.1816, 0.25, 0.6897], ["B", "8d", 0.1302, 0.5787, 0.4635]], "relaxed_in": "r²SCAN", "before_relaxation": {"source": "a calculated one from the Materials Project", "space_group": "Pnma", "cell": {"a": 5.787, "b": 5.373, "c": 6.463}, "sites": [["Pu", "4c", 0.0027, 0.25, 0.1636], ["Re", "4c", 0.1843, 0.25, 0.687], ["B", "8d", 0.1339, 0.5796, 0.4652]]}}, "notes_on_the_results": {"notes": ["The formation energy is relative to distorted δ-Pu (not its usual form, antiferromagnetic in r²SCAN, unlike the real metal), hcp Re and α-rhombohedral B.", "The relaxed crystal is itself among the listed phases, one from the Materials Project, and the Materials Project or the COD lists a sample in its space group.", "In its magnetic order, a distortion strains the crystal by up to 0.3% and shifts atoms by up to 0.02 Å, which is averaged out in the structure that is given."]}, "run_times": {"relaxation_and_ground_state": ["r²SCAN single point (16 atoms, 48 k-points, spin-polarised): 53 s on 4 vCPUs (AMD EPYC).", "r²SCAN single point, 22 runs (spin-polarised): from 50 s (16 atoms, 240 k-points, light settings) to 14 min (32 atoms, 120 k-points, light settings) on 16 vCPUs (AMD EPYC), summing to 78 min.", "r²SCAN single point (32 atoms, 120 k-points, spin-polarised, light settings): 13 min on 32 vCPUs (AMD EPYC).", "r²SCAN relaxation, 8 runs (spin-polarised): from 4.3 min (16 atoms, 200 k-points, 8 steps) to 74 min (32 atoms, 224 k-points, 7 steps) on 16 vCPUs (AMD EPYC), summing to 2.4 h.", "r²SCAN relaxation, 4 runs (32 atoms, spin-polarised): from 27 min (120 k-points, 9 steps) to 3.6 h (100 k-points, 13 steps) on 32 vCPUs (AMD EPYC), summing to 6.1 h.", "r²SCAN single point, with its SCF unconverged, 2 runs (32 atoms, 120 k-points, spin-polarised, light settings): 2.6 to 3.8 min each on 16 vCPUs (AMD EPYC).", "r²SCAN relaxation, with its SCF unconverged, 4 runs (32 atoms, spin-polarised): from 2.5 min (120 k-points) to 14 min (100 k-points) on 16 vCPUs (AMD EPYC), summing to 31 min.", "r²SCAN single point with band energies (32 atoms, 224 k-points, bands at 191 k-points, spin-polarised): 4.8 min on 16 vCPUs (AMD EPYC).", "r²SCAN single point with density of states (32 atoms, 48 k-points, 384-point k-mesh for the density of states, spin-polarised): 1.9 min on 16 vCPUs (AMD EPYC).", "r²SCAN+SOC single point with density of states (32 atoms, 48 k-points, 384-point k-mesh for the density of states): 41 min on 16 vCPUs (AMD EPYC).", "Together these used 285 vCPU-hours."]}}